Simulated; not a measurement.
{"formula": "CdBeS2", "space_group": "P-4m2", "property": "lattice thermal conductivity", "of": {"temperature_K": 300}, "method": {"name": "the phonons' Boltzmann equation with three-phonon, four-phonon and isotope scattering, and wave-like tunnelling between branches, on forces from r²SCAN", "program": "The DFT code, phono3py 4.13 and FourPhonon 1.3, with our own scripts for the force constants", "known_error": "In our test of r²SCAN near 300 K on 44 crystals that are bonded in three dimensions, it lay typically 13% above single crystals' measured values and 50% above polycrystals', and one in ten was off by a factor of 2."}, "notes": ["Cd and Be are ordered here on sites with like surroundings, over which a real sample may mix them at random. The conductivity is the ordered model's. Scattering by disorder is left out, so the disordered alloy's may be several times lower, above all where it mixes unlike masses.", "The conductivity is a mean over directions, for the perfect lattice as it is at 0 K, whether or not that survives to this temperature.", "The force constants were fitted to the forces in 128 randomly displaced supercells, with Born charges found by perturbation theory with r²SCAN.", "The strongest bonds set the cubic forces' share, which says little of a loosely held atom.", "The carriers' medians are weighted by the heat that each mode carries, and that of the free path needn't be the product of the other two. These medians follow whichever modes still carry the heat, so more scattering can raise them.", "Branches are counted from the lowest at each wavevector.", "The phonons' mesh has 3,971 wavevectors, and a listed mode's share of the heat is that of all its equivalent wavevectors together. The modes nearest Γ also stand for the longer waves that the mesh misses, so their shares, and those of the lowest frequencies, depend on the mesh.", "Tunnelling between branches is in the conductivity, and is left out of the shares of the heat and of the medians.", "The grains' walls are taken to scatter every phonon. The values by axis within one grain include tunnelling.", "Wavevectors q are in the reciprocal axes of the conventional cell.", "The remaining notes are on the crystal's structure and ground state.", "The gap in r²SCAN is typically 20 to 30% too narrow, by our tests."], "values": {"conductivity_W_per_m_K": 13, "conductivity_by_axis_W_per_m_K": {"a": 15, "b": 15, "c": 11}, "isotopically_pure_conductivity_W_per_m_K": 14, "conductivity_in_100_nm_grains_W_per_m_K": 7.0, "conductivity_by_axis_within_one_100_nm_grain_W_per_m_K": {"a": 8.5, "b": 8.5, "c": 3.9}, "frequency_below_which_heat_is_carried_in_100_nm_grains_cm-1": {"50%": 87, "90%": 235}, "percent_of_heat_by_the_lowest_three_branches_in_100_nm_grains": 57, "lattice_thermal_diffusivity_mm2_per_s": 7.3, "isochoric_heat_capacity_MJ_per_m3_K": 1.82, "heat_carriers": {"median_free_path_nm": 74, "median_speed_km_per_s": 2.7, "median_lifetime_ps": 29, "percent_of_heat_capacity_that_carries_half_the_heat": 1.2}, "frequency_below_which_heat_is_carried_cm-1": {"50%": 53, "90%": 188}, "percent_of_heat_by_frequency_cm-1": {"0 to 25": 18, "25 to 50": 30, "50 to 75": 18, "75 to 100": 9, "100 to 125": 1, "125 to 150": 6, "150 to 175": 6, "175 to 200": 3, "200 to 225": 3, "225 to 250": 1, "over 250": 4}, "percent_of_heat_by_branch": {"1": 25, "2": 26, "3": 25, "4": 13, "5": 7, "6": 1, "7 to 12": 3}, "modes_that_carry_the_most_heat": [{"branch": 3, "at": "q = (1/19, 0, 0)", "equivalent_wavevectors": 4, "frequency_cm-1": 26, "speed_km_per_s": 5.2, "lifetime_ps": 210, "percent_of_heat": 4.2}, {"branch": 3, "at": "q = (0, 0, 1/11)", "equivalent_wavevectors": 2, "frequency_cm-1": 30, "speed_km_per_s": 5.6, "lifetime_ps": 280, "percent_of_heat": 3.8}, {"branch": 1, "at": "q = (1/19, 0, 0)", "equivalent_wavevectors": 4, "frequency_cm-1": 11, "speed_km_per_s": 2.2, "lifetime_ps": 1100, "percent_of_heat": 3.7}, {"branch": 2, "at": "q = (1/19, 0, 0)", "equivalent_wavevectors": 4, "frequency_cm-1": 15, "speed_km_per_s": 3.2, "lifetime_ps": 380, "percent_of_heat": 2.9}, {"branch": 1, "at": "q = (1/19, 0, 1/11)", "equivalent_wavevectors": 8, "frequency_cm-1": 19, "speed_km_per_s": 2.5, "lifetime_ps": 290, "percent_of_heat": 2.5}, {"branch": 3, "at": "q = (1/19, 0, 1/11)", "equivalent_wavevectors": 8, "frequency_cm-1": 41, "speed_km_per_s": 5.3, "lifetime_ps": 65, "percent_of_heat": 2.5}, {"branch": 2, "at": "q = (1/19, 0, 1/11)", "equivalent_wavevectors": 8, "frequency_cm-1": 20, "speed_km_per_s": 2.8, "lifetime_ps": 180, "percent_of_heat": 1.9}, {"branch": 3, "at": "q = (1/19, 1/19, 0)", "equivalent_wavevectors": 4, "frequency_cm-1": 33, "speed_km_per_s": 4.6, "lifetime_ps": 140, "percent_of_heat": 1.8}], "heat_capacity_weighted_anharmonic_linewidth_percent_of_frequency": 1.2, "cubic_forces_at_classical_thermal_displacements_percent_of_harmonic": 18, "four_phonon_percent_of_heat_carrying_phonons_scattering": 9, "tunnelling_percent_of_conductivity": 1}, "structure": {"cell": {"a": 3.709, "c": 5.618}, "sites": [["Cd", "1a", 0, 0, 0], ["Be", "1c", 0.5, 0.5, 0.5], ["S", "2g", 0, 0.5, 0.3013]], "relaxed_in": "r²SCAN", "starting_structure": "a calculated one from the Open Quantum Materials Database"}, "ground_state": {"method": "r²SCAN", "program": "dft", "energy_above_hull_meV_per_atom": 95, "magnetic_order": "none"}, "notes_on_the_results": {"notes": ["The conductivity would be 10% higher without four-phonon scattering, and 2% lower in the relaxation-time approximation.", "Our own correction for the longest sound waves, which phono3py's mesh samples poorly, gives 12% of the conductivity.", "By the fitted force constants, the lowest optical mode at Γ is 113 cm⁻¹, moving the atoms mostly perpendicular to c, with 55% of its kinetic energy on S, 31% on Cd and 15% on Be; and the lowest mode of the waves that double the cell, at Z, is 51 cm⁻¹, moving the atoms mostly perpendicular to c, with 81% of its kinetic energy on Cd and 17% on S. A mode can be low because its atoms are heavy, so these shares needn't show which atom is held most loosely.", "A separate calculation of its harmonic spectrum, by frozen waves, found no imaginary mode at its own wavevectors."]}, "run_times": {"this_property": ["Drawing of randomly displaced supercells: 1 s on 4 vCPUs (AMD EPYC).", "r²SCAN single point, 120 runs: from 10 s (16 atoms, 18 k-points) to 45 s (28 atoms, 18 k-points) on 4 vCPUs (Intel Xeon), summing to 42 min.", "r²SCAN single point, 12 runs: from 8 s to 14 s (both of those: 32 atoms, 3×3×3 k-mesh) on 16 vCPUs, summing to 2.0 min.", "r²SCAN DFPT permittivity and Born charges with their ground state (4 atoms, 192 k-points, further k-points of its own for the field's response): 22 s on 4 vCPUs (Intel Xeon).", "phono3py and FourPhonon, phonon Boltzmann transport with three-phonon scattering and randomly sampled four-phonon processes, after a fit of force constants to given forces (4 atoms, 3,971 three-phonon q-points): 2.8 min on 16 vCPUs (AMD EPYC).", "Together these used 4.1 vCPU-hours."]}}